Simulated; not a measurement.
{"material": "amorphous Hf₀.₅Y₀.₅O₁.₅N₀.₁₇ on 4H-SiC", "family": "amorphous insulators on GaN and silicon carbide", "design": {"channel": "4H-SiC", "host": "Y", "guest": "Hf", "share": 0.5, "nitrogen": 0.1}, "what": "one periodic stack of partly crystallised Hf₀.₅Y₀.₅O₁.₅N₀.₁₇ and 4H-SiC(0001), with two interfaces", "formula": "Hf17Y17C120H24N7O61Si120", "method": "Quenched from the melt with the learned potential PET-MAD, and partly relaxed in r²SCAN with the channel's inner planes held. The barriers use this stack's line-up, HSE06 edges for the channel, and dielectric-dependent PBE0 edges for the vibrating glass. The channel is two mirrored halves, whose backs are capped with hydrogen and face each other across a gap.", "check_against_measurements": {"summary": "Barriers for holes were compared with 18 photoemission values from three groups, mostly of simple oxides on GaN. A change of insulator within one group's values was 0.63 eV off, against 1.03 eV for predicting no change, but among the metal oxides alone it was hardly better than predicting no change. Barriers for electrons failed the same check (1.6 eV off, no better than no change), and oxynitrides, the interface's own dipole and the other properties are unchecked.", "properties": {"barrier for holes": {"bar": "missed, with an error in a change of 0.63 eV, where 0.5 was allowed and predicting no change gives 1.03", "least_change_taken_as_resolved": "0.65 eV"}}, "failed": {"barrier for electrons": "an error in a change of 1.63 eV, against a bar of 0.50 and 1.60 for predicting no change"}}, "known_limit": "Against 12 measured cases on GaN and SiC, ten of this method's conduction edges were within about 0.8 eV, as often high as low. MgO's was about 3 eV too low, and that of an oxide of Al and Ti 1.5 eV too high. So a change in the barrier for electrons between insulators was no better than predicting none.", "caveats": ["By our own rule, a cell is partly crystallised if its cations' strongest Bragg peak is over half a perfect crystal's. Glassy ones have 0.15 to 0.4 of it, and some lie between.", "The hybrid's gaps of these glasses can miss those of real films by about 2 eV either way. Silica's is 9.9 eV against a measured 8.9 (Afanas'ev and Stesmans, 2000), and MgO's barriers on GaN are 2.3 eV for holes and 0.1 for electrons, against a measured 1.2 and 2.8 (Supardan and colleagues, 2019)."], "against_photoemission": "This very pair wasn't compared. In the check's Al₂Hf₂O₇ on 4H-SiC, the insulator's conduction edge over the channel's valence edge is 0.24 eV below one group's measured value, and the barrier for holes is 1.01 eV above one group's measured value. In the check's HfO₂ on 4H-SiC, the insulator's conduction edge over the channel's valence edge is 0.23 eV above one group's measured value, and the barrier for holes is 0.57 eV above one group's measured value. Nitrogen moves the valence edge, and this design may miss by another amount.", "quench_ps": 13.8, "partly_crystallised": true, "strongest_bragg_peak_of_the_cations": 0.516, "barriers_ev": {"electrons": 0.624, "holes": 1.224}, "r2scan_gap_at_one_k_point_ev": 1.486, "largest_force_left_ev_angstrom": 0.056, "structure_from_learned_potential": {"lattice_angstrom": [[9.228, 5.328, 0.0], [-9.228, 5.328, 0.0], [0.0, 0.0, 44.379]], "sites_fractional": [["Si", 0.9951, 0.4989, 0.6196], ["Si", 0.1615, 0.8311, 0.6182], ["Si", 0.0016, 0.0037, 0.6177], ["Si", 0.1631, 0.3354, 0.617], ["Si", 0.3326, 0.6702, 0.6171], ["Si", 0.3313, 0.1707, 0.617], ["Si", 0.4981, 0.5058, 0.6173], ["Si", 0.6652, 0.8383, 0.6172], ["Si", 0.4921, 0.006, 0.6183], ["Si", 0.6669, 0.3387, 0.6177], ["Si", 0.8295, 0.6706, 0.6198], ["Si", 0.8291, 0.1698, 0.6164], ["C", 0.1636, 0.6655, 0.6041], ["C", 0.3257, 0.0015, 0.6031], ["C", 0.1655, 0.17, 0.6032], ["C", 0.3317, 0.5028, 0.6032], ["C", 0.4988, 0.8382, 0.6037], ["C", 0.4993, 0.3383, 0.6038], ["C", 0.6647, 0.6708, 0.604], ["C", 0.8327, 0.0028, 0.6037], ["C", 0.663, 0.1704, 0.6034], ["C", 0.8326, 0.5053, 0.6044], ["C", 0.9962, 0.8341, 0.6042], ["C", 0.9967, 0.3352, 0.6033], ["Si", 0.1659, 0.6662, 0.5613], ["Si", 0.3317, 0.0, 0.5609], ["Si", 0.1663, 0.1668, 0.5607], ["Si", 0.3332, 0.5005, 0.5607], ["Si", 0.4999, 0.8342, 0.561], ["Si", 0.5, 0.3342, 0.5609], ["Si", 0.6666, 0.6674, 0.561], ["Si", 0.8332, 0.0003, 0.5608], ["Si", 0.666, 0.1675, 0.5609], ["Si", 0.8336, 0.5013, 0.5614], ["Si", 0.9992, 0.8331, 0.5613], ["Si", 0.9994, 0.334, 0.5608], ["C", 0.1667, 0.5, 0.5467], ["C", 0.3333, 0.8333, 0.5467], ["C", 0.1667, 1.0, 0.5467], ["C", 0.3333, 0.3333, 0.5467], ["C", 0.5, 0.6667, 0.5467], ["C", 0.5, 0.1667, 0.5467], ["C", 0.6667, 0.5, 0.5467], ["C", 0.8333, 0.8333, 0.5467], ["C", 0.6667, 1.0, 0.5467], ["C", 0.8333, 0.3333, 0.5467], ["C", 0.0, 0.6667, 0.5467], ["C", 0.0, 0.1667, 0.5467], ["Si", 0.1667, 0.5, 0.504], ["Si", 0.3333, 0.8333, 0.504], ["Si", 0.1667, 1.0, 0.504], ["Si", 0.3333, 0.3333, 0.504], ["Si", 0.5, 0.6667, 0.504], ["Si", 0.5, 0.1667, 0.504], ["Si", 0.6667, 0.5, 0.504], ["Si", 0.8333, 0.8333, 0.504], ["Si", 0.6667, 1.0, 0.504], ["Si", 0.8333, 0.3333, 0.504], ["Si", 0.0, 0.6667, 0.504], ["Si", 0.0, 0.1667, 0.504], ["C", 0.1667, 0.6667, 0.4898], ["C", 0.3333, 0.0, 0.4898], ["C", 0.1667, 0.1667, 0.4898], ["C", 0.3333, 0.5, 0.4898], ["C", 0.5, 0.8333, 0.4898], ["C", 0.5, 0.3333, 0.4898], ["C", 0.6667, 0.6667, 0.4898], ["C", 0.8333, 0.0, 0.4898], ["C", 0.6667, 0.1667, 0.4898], ["C", 0.8333, 0.5, 0.4898], ["C", 0.0, 0.8333, 0.4898], ["C", 0.0, 0.3333, 0.4898], ["Si", 0.1667, 0.6667, 0.4473], ["Si", 0.3333, 0.0, 0.4473], ["Si", 0.1667, 0.1667, 0.4473], ["Si", 0.3333, 0.5, 0.4473], ["Si", 0.5, 0.8333, 0.4473], ["Si", 0.5, 0.3333, 0.4473], ["Si", 0.6667, 0.6667, 0.4473], ["Si", 0.8333, 0.0, 0.4473], ["Si", 0.6667, 0.1667, 0.4473], ["Si", 0.8333, 0.5, 0.4473], ["Si", 0.0, 0.8333, 0.4473], ["Si", 0.0, 0.3333, 0.4473], ["C", 1.0, 0.5, 0.4332], ["C", 0.1667, 0.8333, 0.4332], ["C", 0.0, 0.0, 0.4332], ["C", 0.1667, 0.3333, 0.4332], ["C", 0.3333, 0.6667, 0.4332], ["C", 0.3333, 0.1667, 0.4332], ["C", 0.5, 0.5, 0.4332], ["C", 0.6667, 0.8333, 0.4332], ["C", 0.5, 1.0, 0.4332], ["C", 0.6667, 0.3333, 0.4332], ["C", 0.8333, 0.6667, 0.4332], ["C", 0.8333, 0.1667, 0.4332], ["Si", 1.0, 0.5, 0.3906], ["Si", 0.1667, 0.8333, 0.3906], ["Si", 0.0, 0.0, 0.3906], ["Si", 0.1667, 0.3333, 0.3906], ["Si", 0.3333, 0.6667, 0.3906], ["Si", 0.3333, 0.1667, 0.3906], ["Si", 0.5, 0.5, 0.3906], ["Si", 0.6667, 0.8333, 0.3906], ["Si", 0.5, 1.0, 0.3906], ["Si", 0.6667, 0.3333, 0.3906], ["Si", 0.8333, 0.6667, 0.3906], ["Si", 0.8333, 0.1667, 0.3906], ["C", 0.1667, 0.6667, 0.3763], ["C", 0.3333, 0.0, 0.3763], ["C", 0.1667, 0.1667, 0.3763], ["C", 0.3333, 0.5, 0.3763], ["C", 0.5, 0.8333, 0.3763], ["C", 0.5, 0.3333, 0.3763], ["C", 0.6667, 0.6667, 0.3763], ["C", 0.8333, 0.0, 0.3763], ["C", 0.6667, 0.1667, 0.3763], ["C", 0.8333, 0.5, 0.3763], ["C", 0.0, 0.8333, 0.3763], ["C", 0.0, 0.3333, 0.3763], ["H", 0.1667, 0.6667, 0.3522], ["H", 0.3333, 0.0, 0.3522], ["H", 0.1667, 0.1667, 0.3522], ["H", 0.3333, 0.5, 0.3522], ["H", 0.5, 0.8333, 0.3522], ["H", 0.5, 0.3333, 0.3522], ["H", 0.6667, 0.6667, 0.3522], ["H", 0.8333, 0.0, 0.3522], ["H", 0.6667, 0.1667, 0.3522], ["H", 0.8333, 0.5, 0.3522], ["H", 0.0, 0.8333, 0.3522], ["H", 0.0, 0.3333, 0.3522], ["Si", 1.0, 0.5027, 0.9994], ["Si", 0.169, 0.8369, 0.9984], ["Si", 0.0036, 0.0034, 0.9994], ["Si", 0.1685, 0.3357, 0.0028], ["Si", 0.3308, 0.6659, 0.9991], ["Si", 0.3365, 0.1705, 0.0012], ["Si", 0.5016, 0.5018, 0.997], ["Si", 0.6677, 0.8345, 0.9997], ["Si", 0.5047, 0.0008, 0.9996], ["Si", 0.6658, 0.331, 0.9975], ["Si", 0.8313, 0.6712, 0.9994], ["Si", 0.8388, 0.1671, 0.0008], ["C", 0.1661, 0.6691, 0.0137], ["C", 0.3358, 0.0012, 0.0137], ["C", 0.1683, 0.1688, 0.0151], ["C", 0.3365, 0.5028, 0.0138], ["C", 0.4993, 0.8323, 0.0138], ["C", 0.5037, 0.3367, 0.0135], ["C", 0.6653, 0.6673, 0.0141], ["C", 0.8354, 0.9995, 0.0143], ["C", 0.6698, 0.1684, 0.0138], ["C", 0.8316, 0.5008, 0.0125], ["C", 0.0019, 0.835, 0.0135], ["C", 0.0016, 0.3374, 0.0147], ["Si", 0.1665, 0.6675, 0.0563], ["Si", 0.3337, 0.9997, 0.0564], ["Si", 0.1668, 0.167, 0.0572], ["Si", 0.3343, 0.5006, 0.0565], ["Si", 0.4997, 0.8329, 0.0563], ["Si", 0.5015, 0.3346, 0.0561], ["Si", 0.6662, 0.6664, 0.0563], ["Si", 0.8334, 0.9992, 0.0566], ["Si", 0.6669, 0.1672, 0.0563], ["Si", 0.8325, 0.4999, 0.0559], ["Si", 0.0003, 0.8335, 0.0562], ["Si", 0.0005, 0.3344, 0.0571], ["C", 0.1667, 0.5, 0.0708], ["C", 0.3333, 0.8333, 0.0708], ["C", 0.1667, 1.0, 0.0708], ["C", 0.3333, 0.3333, 0.0708], ["C", 0.5, 0.6667, 0.0708], ["C", 0.5, 0.1667, 0.0708], ["C", 0.6667, 0.5, 0.0708], ["C", 0.8333, 0.8333, 0.0708], ["C", 0.6667, 1.0, 0.0708], ["C", 0.8333, 0.3333, 0.0708], ["C", 0.0, 0.6667, 0.0708], ["C", 0.0, 0.1667, 0.0708], ["Si", 0.1667, 0.5, 0.1135], ["Si", 0.3333, 0.8333, 0.1135], ["Si", 0.1667, 1.0, 0.1135], ["Si", 0.3333, 0.3333, 0.1135], ["Si", 0.5, 0.6667, 0.1135], ["Si", 0.5, 0.1667, 0.1135], ["Si", 0.6667, 0.5, 0.1135], ["Si", 0.8333, 0.8333, 0.1135], ["Si", 0.6667, 1.0, 0.1135], ["Si", 0.8333, 0.3333, 0.1135], ["Si", 0.0, 0.6667, 0.1135], ["Si", 0.0, 0.1667, 0.1135], ["C", 0.1667, 0.6667, 0.1277], ["C", 0.3333, 0.0, 0.1277], ["C", 0.1667, 0.1667, 0.1277], ["C", 0.3333, 0.5, 0.1277], ["C", 0.5, 0.8333, 0.1277], ["C", 0.5, 0.3333, 0.1277], ["C", 0.6667, 0.6667, 0.1277], ["C", 0.8333, 0.0, 0.1277], ["C", 0.6667, 0.1667, 0.1277], ["C", 0.8333, 0.5, 0.1277], ["C", 0.0, 0.8333, 0.1277], ["C", 0.0, 0.3333, 0.1277], ["Si", 0.1667, 0.6667, 0.1702], ["Si", 0.3333, 0.0, 0.1702], ["Si", 0.1667, 0.1667, 0.1702], ["Si", 0.3333, 0.5, 0.1702], ["Si", 0.5, 0.8333, 0.1702], ["Si", 0.5, 0.3333, 0.1702], ["Si", 0.6667, 0.6667, 0.1702], ["Si", 0.8333, 0.0, 0.1702], ["Si", 0.6667, 0.1667, 0.1702], ["Si", 0.8333, 0.5, 0.1702], ["Si", 0.0, 0.8333, 0.1702], ["Si", 0.0, 0.3333, 0.1702], ["C", 1.0, 0.5, 0.1843], ["C", 0.1667, 0.8333, 0.1843], ["C", 0.0, 0.0, 0.1843], ["C", 0.1667, 0.3333, 0.1843], ["C", 0.3333, 0.6667, 0.1843], ["C", 0.3333, 0.1667, 0.1843], ["C", 0.5, 0.5, 0.1843], ["C", 0.6667, 0.8333, 0.1843], ["C", 0.5, 1.0, 0.1843], ["C", 0.6667, 0.3333, 0.1843], ["C", 0.8333, 0.6667, 0.1843], ["C", 0.8333, 0.1667, 0.1843], ["Si", 1.0, 0.5, 0.2269], ["Si", 0.1667, 0.8333, 0.2269], ["Si", 0.0, 0.0, 0.2269], ["Si", 0.1667, 0.3333, 0.2269], ["Si", 0.3333, 0.6667, 0.2269], ["Si", 0.3333, 0.1667, 0.2269], ["Si", 0.5, 0.5, 0.2269], ["Si", 0.6667, 0.8333, 0.2269], ["Si", 0.5, 1.0, 0.2269], ["Si", 0.6667, 0.3333, 0.2269], ["Si", 0.8333, 0.6667, 0.2269], ["Si", 0.8333, 0.1667, 0.2269], ["C", 0.1667, 0.6667, 0.2412], ["C", 0.3333, 0.0, 0.2412], ["C", 0.1667, 0.1667, 0.2412], ["C", 0.3333, 0.5, 0.2412], ["C", 0.5, 0.8333, 0.2412], ["C", 0.5, 0.3333, 0.2412], ["C", 0.6667, 0.6667, 0.2412], ["C", 0.8333, 0.0, 0.2412], ["C", 0.6667, 0.1667, 0.2412], ["C", 0.8333, 0.5, 0.2412], ["C", 0.0, 0.8333, 0.2412], ["C", 0.0, 0.3333, 0.2412], ["H", 0.1667, 0.6667, 0.2653], ["H", 0.3333, 0.0, 0.2653], ["H", 0.1667, 0.1667, 0.2653], ["H", 0.3333, 0.5, 0.2653], ["H", 0.5, 0.8333, 0.2653], ["H", 0.5, 0.3333, 0.2653], ["H", 0.6667, 0.6667, 0.2653], ["H", 0.8333, 0.0, 0.2653], ["H", 0.6667, 0.1667, 0.2653], ["H", 0.8333, 0.5, 0.2653], ["H", 0.0, 0.8333, 0.2653], ["H", 0.0, 0.3333, 0.2653], ["O", 0.3731, 0.0571, 0.9157], ["Y", 0.2645, 0.9935, 0.6874], ["N", 0.9221, 0.8651, 0.8213], ["N", 0.9865, 0.1043, 0.8628], ["N", 0.3384, 0.8511, 0.7114], ["O", 0.1522, 0.6448, 0.9113], ["Hf", 0.1411, 0.6563, 0.8655], ["Hf", 0.6817, 0.6956, 0.688], ["N", 0.4719, 0.0076, 0.6554], ["O", 0.5184, 0.9981, 0.963], ["O", 0.4992, 0.5133, 0.6557], ["O", 0.445, 0.7061, 0.8236], ["O", 0.7175, 0.2027, 0.7575], ["O", 0.9309, 0.3138, 0.9098], ["O", 0.0547, 0.8373, 0.7117], ["O", 0.138, 0.4584, 0.8641], ["O", 0.5326, 0.2041, 0.7058], ["Y", 0.3773, 0.8406, 0.9287], ["O", 0.6682, 0.0209, 0.7039], ["Hf", 0.9804, 0.0847, 0.8128], ["N", 0.5037, 0.5049, 0.9588], ["Hf", 0.9832, 0.7094, 0.8094], ["O", 0.7016, 0.5283, 0.9102], ["O", 0.0085, 0.0155, 0.6547], ["O", 0.639, 0.6226, 0.7652], ["O", 0.9373, 0.1902, 0.7116], ["O", 0.8054, 0.4845, 0.801], ["Hf", 0.4571, 0.4696, 0.7448], ["N", 0.9572, 0.6699, 0.86], ["O", 0.8251, 0.6811, 0.9625], ["O", 0.8127, 0.6747, 0.6569], ["Y", 0.2208, 0.473, 0.813], ["Hf", 0.2355, 0.2106, 0.8655], ["O", 0.3337, 0.1738, 0.9649], ["O", 0.0356, 0.8605, 0.9098], ["Y", 0.7397, 0.2358, 0.8067], ["O", 0.6379, 0.6359, 0.8447], ["Hf", 0.4917, 0.8722, 0.6809], ["O", 0.9822, 0.4879, 0.6563], ["O", 0.1419, 0.6405, 0.818], ["O", 0.3453, 0.3594, 0.7064], ["Hf", 0.9399, 0.2727, 0.8662], ["Y", 0.1418, 0.454, 0.9341], ["O", 0.5332, 0.3425, 0.7609], ["Y", 0.6998, 0.4888, 0.8611], ["Hf", 0.0795, 0.9234, 0.7523], ["O", 0.7655, 0.0088, 0.8009], ["Hf", 0.9497, 0.8801, 0.8693], ["O", 0.1791, 0.5439, 0.712], ["O", 0.269, 0.0728, 0.7367], ["O", 0.9998, 0.5035, 0.9623], ["O", 0.8077, 0.8739, 0.711], ["Y", 0.9456, 0.6401, 0.9285], ["O", 0.6687, 0.8326, 0.963], ["Hf", 0.1784, 0.0306, 0.934], ["O", 0.9168, 0.7091, 0.7657], ["Y", 0.0503, 0.6449, 0.6932], ["O", 0.7642, 0.8153, 0.8934], ["Y", 0.7725, 0.2713, 0.6941], ["O", 0.8576, 0.1716, 0.9649], ["O", 0.4632, 0.2986, 0.8723], ["O", 0.4722, 0.6823, 0.9106], ["O", 0.8621, 0.4765, 0.7216], ["O", 0.6696, 0.8446, 0.6559], ["O", 0.6571, 0.3133, 0.9601], ["O", 0.3384, 0.1868, 0.6545], ["O", 0.9676, 0.2848, 0.8171], ["Hf", 0.3545, 0.7057, 0.7379], ["O", 0.2097, 0.2648, 0.8224], ["O", 0.9967, 0.0489, 0.7668], ["O", 0.2015, 0.0196, 0.8615], ["O", 0.1477, 0.8157, 0.6547], ["O", 0.0282, 0.0162, 0.9635], ["Y", 0.4839, 0.3268, 0.9291], ["O", 0.3131, 0.6567, 0.9626], ["Y", 0.4639, 0.0821, 0.8686], ["Y", 0.7888, 0.0428, 0.748], ["O", 0.3231, 0.522, 0.7671], ["O", 0.4746, 0.873, 0.7668], ["O", 0.587, 0.9952, 0.8966], ["O", 0.1668, 0.3449, 0.6536], ["O", 0.344, 0.6698, 0.6547], ["Y", 0.4752, 0.0976, 0.7497], ["O", 0.1738, 0.8716, 0.7877], ["O", 0.8252, 0.1677, 0.6535], ["O", 0.6657, 0.3461, 0.6551], ["N", 0.4808, 0.6645, 0.7102], ["Y", 0.7119, 0.1607, 0.9332], ["O", 0.3376, 0.8341, 0.8634], ["O", 0.6337, 0.5133, 0.7111], ["O", 0.7505, 0.2779, 0.8577], ["Hf", 0.6449, 0.683, 0.9332], ["Y", 0.3623, 0.8538, 0.8095], ["Hf", 0.5022, 0.3379, 0.681], ["O", 0.2297, 0.2279, 0.9123], ["Hf", 0.8714, 0.0421, 0.6809], ["O", 0.1751, 0.8471, 0.9609], ["Y", 0.666, 0.7537, 0.8042], ["Hf", 0.7547, 0.5049, 0.756], ["O", 0.5075, 0.0836, 0.8176], ["Y", 0.5642, 0.7908, 0.8707], ["Hf", 0.2889, 0.4926, 0.6836]]}, "structure_after_r2scan": {"lattice_angstrom": [[9.228, 5.328, 0.0], [-9.228, 5.328, 0.0], [0.0, 0.0, 44.379]], "sites_fractional": [["Si", 0.9958, 0.4966, 0.6193], ["Si", 0.1623, 0.8288, 0.6182], ["Si", 0.0028, 0.0014, 0.6174], ["Si", 0.1637, 0.3331, 0.6169], ["Si", 0.3332, 0.6673, 0.6172], ["Si", 0.332, 0.1682, 0.6171], ["Si", 0.4989, 0.5029, 0.6173], ["Si", 0.6663, 0.8356, 0.6171], ["Si", 0.4932, 0.0029, 0.6183], ["Si", 0.6684, 0.3361, 0.6173], ["Si", 0.8306, 0.668, 0.6194], ["Si", 0.8305, 0.1673, 0.6162], ["C", 0.1646, 0.6637, 0.6042], ["C", 0.3269, 0.9994, 0.6032], ["C", 0.1665, 0.1682, 0.6032], ["C", 0.3325, 0.5005, 0.6033], ["C", 0.4996, 0.8357, 0.6039], ["C", 0.5002, 0.3359, 0.6038], ["C", 0.6653, 0.6684, 0.6039], ["C", 0.8335, 0.0004, 0.6036], ["C", 0.6642, 0.1679, 0.6033], ["C", 0.8334, 0.5031, 0.6041], ["C", 0.9973, 0.8322, 0.6041], ["C", 0.9976, 0.3332, 0.6032], ["Si", 0.166, 0.6658, 0.5613], ["Si", 0.3317, 0.9996, 0.561], ["Si", 0.1666, 0.1665, 0.5607], ["Si", 0.3333, 0.5001, 0.5607], ["Si", 0.5, 0.8338, 0.5611], ["Si", 0.5001, 0.3338, 0.5609], ["Si", 0.6665, 0.6669, 0.561], ["Si", 0.8333, 0.9998, 0.5608], ["Si", 0.666, 0.1669, 0.5609], ["Si", 0.8338, 0.5009, 0.5613], ["Si", 0.9994, 0.8328, 0.5613], ["Si", 0.9996, 0.3336, 0.5608], ["C", 0.1667, 0.5, 0.5467], ["C", 0.3333, 0.8333, 0.5467], ["C", 0.1667, 1.0, 0.5467], ["C", 0.3333, 0.3333, 0.5467], ["C", 0.5, 0.6667, 0.5467], ["C", 0.5, 0.1667, 0.5467], ["C", 0.6667, 0.5, 0.5467], ["C", 0.8333, 0.8333, 0.5467], ["C", 0.6667, 1.0, 0.5467], ["C", 0.8333, 0.3333, 0.5467], ["C", 0.0, 0.6667, 0.5467], ["C", 0.0, 0.1667, 0.5467], ["Si", 0.1667, 0.5, 0.504], ["Si", 0.3333, 0.8333, 0.504], ["Si", 0.1667, 1.0, 0.504], ["Si", 0.3333, 0.3333, 0.504], ["Si", 0.5, 0.6667, 0.504], ["Si", 0.5, 0.1667, 0.504], ["Si", 0.6667, 0.5, 0.504], ["Si", 0.8333, 0.8333, 0.504], ["Si", 0.6667, 1.0, 0.504], ["Si", 0.8333, 0.3333, 0.504], ["Si", 0.0, 0.6667, 0.504], ["Si", 0.0, 0.1667, 0.504], ["C", 0.1667, 0.6667, 0.4898], ["C", 0.3333, 0.0, 0.4898], ["C", 0.1667, 0.1667, 0.4898], ["C", 0.3333, 0.5, 0.4898], ["C", 0.5, 0.8333, 0.4898], ["C", 0.5, 0.3333, 0.4898], ["C", 0.6667, 0.6667, 0.4898], ["C", 0.8333, 0.0, 0.4898], ["C", 0.6667, 0.1667, 0.4898], ["C", 0.8333, 0.5, 0.4898], ["C", 0.0, 0.8333, 0.4898], ["C", 0.0, 0.3333, 0.4898], ["Si", 0.1667, 0.6667, 0.4473], ["Si", 0.3333, 0.0, 0.4473], ["Si", 0.1667, 0.1667, 0.4473], ["Si", 0.3333, 0.5, 0.4473], ["Si", 0.5, 0.8333, 0.4473], ["Si", 0.5, 0.3333, 0.4473], ["Si", 0.6667, 0.6667, 0.4473], ["Si", 0.8333, 0.0, 0.4473], ["Si", 0.6667, 0.1667, 0.4473], ["Si", 0.8333, 0.5, 0.4473], ["Si", 0.0, 0.8333, 0.4473], ["Si", 0.0, 0.3333, 0.4473], ["C", 1.0, 0.5, 0.4332], ["C", 0.1667, 0.8333, 0.4332], ["C", 0.0, 0.0, 0.4332], ["C", 0.1667, 0.3333, 0.4332], ["C", 0.3333, 0.6667, 0.4332], ["C", 0.3333, 0.1667, 0.4332], ["C", 0.5, 0.5, 0.4332], ["C", 0.6667, 0.8333, 0.4332], ["C", 0.5, 1.0, 0.4332], ["C", 0.6667, 0.3333, 0.4332], ["C", 0.8333, 0.6667, 0.4332], ["C", 0.8333, 0.1667, 0.4332], ["Si", 1.0, 0.5, 0.3906], ["Si", 0.1667, 0.8333, 0.3906], ["Si", 0.0, 0.0, 0.3906], ["Si", 0.1667, 0.3333, 0.3906], ["Si", 0.3333, 0.6667, 0.3906], ["Si", 0.3333, 0.1667, 0.3906], ["Si", 0.5, 0.5, 0.3906], ["Si", 0.6667, 0.8333, 0.3906], ["Si", 0.5, 1.0, 0.3906], ["Si", 0.6667, 0.3333, 0.3906], ["Si", 0.8333, 0.6667, 0.3906], ["Si", 0.8333, 0.1667, 0.3906], ["C", 0.1667, 0.6667, 0.3763], ["C", 0.3333, 0.0, 0.3763], ["C", 0.1667, 0.1667, 0.3763], ["C", 0.3333, 0.5, 0.3763], ["C", 0.5, 0.8333, 0.3763], ["C", 0.5, 0.3333, 0.3763], ["C", 0.6667, 0.6667, 0.3763], ["C", 0.8333, 0.0, 0.3763], ["C", 0.6667, 0.1667, 0.3763], ["C", 0.8333, 0.5, 0.3763], ["C", 0.0, 0.8333, 0.3763], ["C", 0.0, 0.3333, 0.3763], ["H", 0.1667, 0.6667, 0.3522], ["H", 0.3333, 0.0, 0.3522], ["H", 0.1667, 0.1667, 0.3522], ["H", 0.3333, 0.5, 0.3522], ["H", 0.5, 0.8333, 0.3522], ["H", 0.5, 0.3333, 0.3522], ["H", 0.6667, 0.6667, 0.3522], ["H", 0.8333, 0.0, 0.3522], ["H", 0.6667, 0.1667, 0.3522], ["H", 0.8333, 0.5, 0.3522], ["H", 0.0, 0.8333, 0.3522], ["H", 0.0, 0.3333, 0.3522], ["Si", 0.0015, 0.502, 0.9987], ["Si", 0.1691, 0.8349, 0.9985], ["Si", 0.0013, 0.999, 0.9994], ["Si", 0.1683, 0.3317, 0.009], ["Si", 0.3306, 0.6651, 0.9991], ["Si", 0.3379, 0.1676, 0.0012], ["Si", 0.5021, 0.4975, 0.9968], ["Si", 0.6667, 0.831, 0.9994], ["Si", 0.5053, 0.999, 0.9997], ["Si", 0.6668, 0.328, 0.9974], ["Si", 0.8315, 0.6684, 0.9992], ["Si", 0.8375, 0.1628, 0.0008], ["C", 0.1664, 0.6672, 0.0136], ["C", 0.3363, 0.9993, 0.0137], ["C", 0.1681, 0.1649, 0.0151], ["C", 0.3359, 0.5, 0.0134], ["C", 0.4992, 0.8299, 0.0137], ["C", 0.5039, 0.3338, 0.0135], ["C", 0.6651, 0.6645, 0.0138], ["C", 0.8345, 0.9964, 0.0143], ["C", 0.6706, 0.1663, 0.0139], ["C", 0.8328, 0.4988, 0.0121], ["C", 0.0015, 0.8326, 0.0135], ["C", 0.0018, 0.335, 0.0144], ["Si", 0.1663, 0.6676, 0.0562], ["Si", 0.3342, 0.9994, 0.0563], ["Si", 0.1666, 0.1655, 0.0579], ["Si", 0.3348, 0.5008, 0.0572], ["Si", 0.4996, 0.8327, 0.0562], ["Si", 0.502, 0.334, 0.0561], ["Si", 0.6664, 0.6659, 0.0561], ["Si", 0.8328, 0.9981, 0.0565], ["Si", 0.6667, 0.1664, 0.0563], ["Si", 0.8329, 0.4999, 0.0556], ["Si", 0.9998, 0.8327, 0.0561], ["Si", 0.9997, 0.334, 0.0576], ["C", 0.1667, 0.5, 0.0708], ["C", 0.3333, 0.8333, 0.0708], ["C", 0.1667, 1.0, 0.0708], ["C", 0.3333, 0.3333, 0.0708], ["C", 0.5, 0.6667, 0.0708], ["C", 0.5, 0.1667, 0.0708], ["C", 0.6667, 0.5, 0.0708], ["C", 0.8333, 0.8333, 0.0708], ["C", 0.6667, 1.0, 0.0708], ["C", 0.8333, 0.3333, 0.0708], ["C", 0.0, 0.6667, 0.0708], ["C", 0.0, 0.1667, 0.0708], ["Si", 0.1667, 0.5, 0.1135], ["Si", 0.3333, 0.8333, 0.1135], ["Si", 0.1667, 1.0, 0.1135], ["Si", 0.3333, 0.3333, 0.1135], ["Si", 0.5, 0.6667, 0.1135], ["Si", 0.5, 0.1667, 0.1135], ["Si", 0.6667, 0.5, 0.1135], ["Si", 0.8333, 0.8333, 0.1135], ["Si", 0.6667, 1.0, 0.1135], ["Si", 0.8333, 0.3333, 0.1135], ["Si", 0.0, 0.6667, 0.1135], ["Si", 0.0, 0.1667, 0.1135], ["C", 0.1667, 0.6667, 0.1277], ["C", 0.3333, 0.0, 0.1277], ["C", 0.1667, 0.1667, 0.1277], ["C", 0.3333, 0.5, 0.1277], ["C", 0.5, 0.8333, 0.1277], ["C", 0.5, 0.3333, 0.1277], ["C", 0.6667, 0.6667, 0.1277], ["C", 0.8333, 0.0, 0.1277], ["C", 0.6667, 0.1667, 0.1277], ["C", 0.8333, 0.5, 0.1277], ["C", 0.0, 0.8333, 0.1277], ["C", 0.0, 0.3333, 0.1277], ["Si", 0.1667, 0.6667, 0.1702], ["Si", 0.3333, 0.0, 0.1702], ["Si", 0.1667, 0.1667, 0.1702], ["Si", 0.3333, 0.5, 0.1702], ["Si", 0.5, 0.8333, 0.1702], ["Si", 0.5, 0.3333, 0.1702], ["Si", 0.6667, 0.6667, 0.1702], ["Si", 0.8333, 0.0, 0.1702], ["Si", 0.6667, 0.1667, 0.1702], ["Si", 0.8333, 0.5, 0.1702], ["Si", 0.0, 0.8333, 0.1702], ["Si", 0.0, 0.3333, 0.1702], ["C", 1.0, 0.5, 0.1843], ["C", 0.1667, 0.8333, 0.1843], ["C", 0.0, 0.0, 0.1843], ["C", 0.1667, 0.3333, 0.1843], ["C", 0.3333, 0.6667, 0.1843], ["C", 0.3333, 0.1667, 0.1843], ["C", 0.5, 0.5, 0.1843], ["C", 0.6667, 0.8333, 0.1843], ["C", 0.5, 1.0, 0.1843], ["C", 0.6667, 0.3333, 0.1843], ["C", 0.8333, 0.6667, 0.1843], ["C", 0.8333, 0.1667, 0.1843], ["Si", 1.0, 0.5, 0.2269], ["Si", 0.1667, 0.8333, 0.2269], ["Si", 0.0, 0.0, 0.2269], ["Si", 0.1667, 0.3333, 0.2269], ["Si", 0.3333, 0.6667, 0.2269], ["Si", 0.3333, 0.1667, 0.2269], ["Si", 0.5, 0.5, 0.2269], ["Si", 0.6667, 0.8333, 0.2269], ["Si", 0.5, 1.0, 0.2269], ["Si", 0.6667, 0.3333, 0.2269], ["Si", 0.8333, 0.6667, 0.2269], ["Si", 0.8333, 0.1667, 0.2269], ["C", 0.1667, 0.6667, 0.2412], ["C", 0.3333, 0.0, 0.2412], ["C", 0.1667, 0.1667, 0.2412], ["C", 0.3333, 0.5, 0.2412], ["C", 0.5, 0.8333, 0.2412], ["C", 0.5, 0.3333, 0.2412], ["C", 0.6667, 0.6667, 0.2412], ["C", 0.8333, 0.0, 0.2412], ["C", 0.6667, 0.1667, 0.2412], ["C", 0.8333, 0.5, 0.2412], ["C", 0.0, 0.8333, 0.2412], ["C", 0.0, 0.3333, 0.2412], ["H", 0.1667, 0.6667, 0.2653], ["H", 0.3333, 0.0, 0.2653], ["H", 0.1667, 0.1667, 0.2653], ["H", 0.3333, 0.5, 0.2653], ["H", 0.5, 0.8333, 0.2653], ["H", 0.5, 0.3333, 0.2653], ["H", 0.6667, 0.6667, 0.2653], ["H", 0.8333, 0.0, 0.2653], ["H", 0.6667, 0.1667, 0.2653], ["H", 0.8333, 0.5, 0.2653], ["H", 0.0, 0.8333, 0.2653], ["H", 0.0, 0.3333, 0.2653], ["O", 0.3718, 0.0477, 0.9161], ["Y", 0.2694, 0.9886, 0.6875], ["N", 0.9233, 0.8539, 0.8213], ["N", 0.9913, 0.0918, 0.8632], ["N", 0.3455, 0.8464, 0.7118], ["O", 0.1568, 0.6453, 0.9112], ["Hf", 0.1445, 0.647, 0.8652], ["Hf", 0.6864, 0.6902, 0.6881], ["N", 0.4738, 0.0024, 0.6556], ["O", 0.5214, 0.9974, 0.9632], ["O", 0.5001, 0.5083, 0.6557], ["O", 0.4453, 0.6915, 0.8239], ["O", 0.724, 0.1973, 0.7584], ["O", 0.9416, 0.3098, 0.9103], ["O", 0.0599, 0.8307, 0.7119], ["O", 0.1462, 0.4517, 0.8657], ["O", 0.5375, 0.1988, 0.7052], ["Y", 0.3818, 0.8406, 0.9292], ["O", 0.6726, 0.0189, 0.7041], ["Hf", 0.9844, 0.0731, 0.8126], ["N", 0.4999, 0.4964, 0.9585], ["Hf", 0.986, 0.6974, 0.8095], ["O", 0.702, 0.5196, 0.9103], ["O", 0.0092, 0.0106, 0.6544], ["O", 0.6448, 0.6105, 0.7659], ["O", 0.9422, 0.1857, 0.7114], ["O", 0.8098, 0.4722, 0.8015], ["Hf", 0.4632, 0.4588, 0.7449], ["N", 0.9594, 0.6587, 0.8604], ["O", 0.8247, 0.6768, 0.9622], ["O", 0.8141, 0.6696, 0.6564], ["Y", 0.2284, 0.4644, 0.8134], ["Hf", 0.2399, 0.1984, 0.8654], ["O", 0.3321, 0.1692, 0.9649], ["O", 0.0338, 0.8543, 0.9099], ["Y", 0.7443, 0.2224, 0.8077], ["O", 0.6438, 0.6292, 0.8451], ["Hf", 0.4969, 0.8681, 0.6806], ["O", 0.9832, 0.4838, 0.656], ["O", 0.1454, 0.6288, 0.8183], ["O", 0.3502, 0.3528, 0.7064], ["Hf", 0.9474, 0.2631, 0.8667], ["Y", 0.1584, 0.4631, 0.9311], ["O", 0.5386, 0.3315, 0.7607], ["Y", 0.7015, 0.4782, 0.8613], ["Hf", 0.0854, 0.9134, 0.7527], ["O", 0.7719, 0.0024, 0.801], ["Hf", 0.9449, 0.868, 0.8696], ["O", 0.1862, 0.5389, 0.7119], ["O", 0.275, 0.0629, 0.7376], ["O", 0.005, 0.4993, 0.9617], ["O", 0.8109, 0.8692, 0.711], ["Y", 0.9466, 0.6339, 0.9286], ["O", 0.6661, 0.826, 0.9626], ["Hf", 0.1774, 0.0236, 0.9344], ["O", 0.9234, 0.6963, 0.7656], ["Y", 0.0565, 0.6395, 0.6929], ["O", 0.7592, 0.8042, 0.8937], ["Y", 0.778, 0.2686, 0.693], ["O", 0.8597, 0.1686, 0.9652], ["O", 0.4681, 0.288, 0.8728], ["O", 0.4642, 0.6641, 0.9106], ["O", 0.8672, 0.4699, 0.7212], ["O", 0.6718, 0.8401, 0.656], ["O", 0.6585, 0.3084, 0.9601], ["O", 0.3407, 0.1818, 0.6546], ["O", 0.9743, 0.2766, 0.8185], ["Hf", 0.3595, 0.696, 0.7378], ["O", 0.2157, 0.2552, 0.8225], ["O", 0.002, 0.0396, 0.767], ["O", 0.2096, 0.0099, 0.8606], ["O", 0.1503, 0.8131, 0.6547], ["O", 0.0277, 0.0132, 0.9635], ["Y", 0.4837, 0.3182, 0.9292], ["O", 0.3143, 0.6518, 0.9626], ["Y", 0.4657, 0.0711, 0.8689], ["Y", 0.7962, 0.0384, 0.7476], ["O", 0.3302, 0.5137, 0.7675], ["O", 0.482, 0.8637, 0.7671], ["O", 0.5856, 0.9824, 0.8981], ["O", 0.168, 0.3408, 0.6535], ["O", 0.3458, 0.6653, 0.6548], ["Y", 0.4827, 0.0837, 0.7481], ["O", 0.1775, 0.8586, 0.7881], ["O", 0.8269, 0.1619, 0.6533], ["O", 0.6686, 0.342, 0.6546], ["N", 0.4865, 0.6597, 0.7099], ["Y", 0.7181, 0.1581, 0.9331], ["O", 0.3419, 0.8234, 0.8632], ["O", 0.6379, 0.5071, 0.7112], ["O", 0.7555, 0.2635, 0.8592], ["Hf", 0.6445, 0.6752, 0.9335], ["Y", 0.3665, 0.8441, 0.8094], ["Hf", 0.5068, 0.3327, 0.6806], ["O", 0.2323, 0.2204, 0.912], ["Hf", 0.8741, 0.0372, 0.6807], ["O", 0.1744, 0.8431, 0.9611], ["Y", 0.6668, 0.7441, 0.8041], ["Hf", 0.7599, 0.4921, 0.7564], ["O", 0.5143, 0.07, 0.8192], ["Y", 0.5586, 0.7764, 0.871], ["Hf", 0.2946, 0.4859, 0.6832]]}, "definitions": "The barrier for holes is the channel's valence edge less the insulator's, and that for electrons is the insulator's conduction edge less the channel's. By our own rule, the glass's valence edge passes over one filled level for every 20 anions, which in oxides usually puts it 0.2 to 0.7 eV under the highest, and with nitrogen can put it further. Its conduction edge passes over up to as many empty levels that are spread over fewer than ten atoms.", "run_times": ["r²SCAN and HSE06 on the channel's crystal (8 atoms): 8 s on 16 vCPUs (Intel Xeon).", "melt, quench and vibrations of the glass with PET-MAD, 6 runs (96 atoms): 2,187 to 2,296 s each on 4 vCPUs (AMD EPYC).", "r²SCAN relaxation of the glass in the DFT code, 6 runs (96 atoms): 299 to 790 s each on 16 vCPUs (AMD EPYC).", "levels of the glass in the DFT code, once with HSE06 and twice with dielectric-dependent PBE0, 6 runs (96 atoms): 404 to 632 s each on 16 vCPUs (AMD EPYC, Intel Xeon).", "melt and quench of the insulator on the channel with PET-MAD, 10 runs (270 atoms): 1,047 to 4,029 s each on 16 vCPUs (AMD EPYC).", "r²SCAN relaxation of the stack in the DFT code, 10 runs (366 atoms): 228 to 447 s each on 16 vCPUs (AMD EPYC, Intel Xeon)."]}